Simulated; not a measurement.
{"formula": "RbNa3(O2)4", "space_group": "I4/mmm", "property": "relaxed structure and formation energy", "method": {"name": "r²SCAN", "program": "dft", "known_error": "On oxides and halides in our tests, it missed measured formation enthalpies by 0.07 eV per atom and volumes by 1% on average. Its competing phases and elements may have used any of our builds. Put on one zero, their energies agreed within 0.13 meV per atom in nine of ten, but about one magnetic run in fifty ended in another state."}, "notes": ["A learned potential took the relaxation's first steps, and DFT finished it. No distortion of lower symmetry was looked for, except any that an order of spins or orbitals brings, so the crystal may be unstable against one.", "The hull is built from a list of measured and predicted phases of these elements, in the same method. Most of those were relaxed by a learned potential and then loosely by DFT, which in a few left the potential's cell as it was.", "The states at the Fermi level are averaged over about 0.1 eV.", "A label such as Na1 counts that element's sites, in the structure's order.", "The formation energy is relative to bcc Rb, bcc Na and O₂ molecules.", "Our list of phases has no other structure of this formula, so none was compared.", "r²SCAN can give a metal moments that are too large, or that the real one lacks, and can choose the wrong order."], "caution": "Some of these results are doubtful; see the notes after them.", "values": {"formation_energy_eV_per_atom": -0.849, "energy_above_hull_meV_per_atom": 27, "cohesive_energy_eV_per_atom": 3.07, "band_gap_eV": 0.0, "states_at_fermi_level_per_eV_per_atom": 0.36, "unenhanced_sommerfeld_coefficient_mJ_per_K2_per_mol_of_atoms": 0.84, "density_g_per_cm3": 2.65, "volume_Å3_per_atom": 14.77, "magnetic_order": "ferromagnetic", "kind_of_order_is_decided_in_this_method": false, "net_moment_μB_per_formula_unit": 4.0, "dimensions_of_bonding": 3, "is_polar": false, "nearest_neighbours_Å": {"O–O": 1.34, "Na–O": 2.38, "Rb–O": 2.84}, "neighbours": {"Rb": "8 O at 2.84 Å [RbO₈ cube; 8 more O at 3.50 Å]", "Na1": "8 O at 2.60 Å [NaO₈ cube]", "Na2": "8 O at 2.38 Å", "O": "1 O at 1.34 Å, 3 Na (2 at 2.38 and 1 at 2.60 Å) and 1 Rb at 2.84 Å"}, "shortest_distances_of_other_pairs_Å": {"Rb–Na": 3.87, "Na–Na": 3.87}, "lowest_mixture_of_other_formulas": [{"formula": "NaO2", "space_group": "Pnnm", "share_of_atoms": 0.75, "formation_energy_eV_per_atom": -0.856, "structure_is_from": "the Materials Project"}, {"formula": "RbO2", "space_group": "Immm", "share_of_atoms": 0.25, "formation_energy_eV_per_atom": -0.936, "structure_is_by_analogy": true}], "energy_above_that_mixture_meV_per_atom": 27}, "structure": {"cell": {"a": 6.471, "c": 8.469}, "sites": [["Rb", "2a", 0, 0, 0], ["Na", "2b", 0, 0, 0.5], ["Na", "4d", 0, 0.5, 0.25], ["O", "16m", 0.2344, 0.2344, 0.3272]], "relaxed_in": "r²SCAN", "before_relaxation": {"source": "a calculated one from the Alexandria database", "space_group": "I4/mmm", "cell": {"a": 6.567, "c": 8.717}, "sites": [["Rb", "2a", 0, 0, 0], ["Na", "2b", 0, 0, 0.5], ["Na", "4d", 0, 0.5, 0.25], ["O", "16m", 0.235, 0.235, 0.3264]]}}, "notes_on_the_results": {"notes": ["Through its 8 O, each Na shares edges with 8 Na. That count leaves out Rb.", "The relaxed crystal is itself among the listed phases, one from Alexandria.", "The magnetic order is undecided, since the lowest states are too close to rank with confidence.", "The crystal's O₂ or O₃ groups have unpaired electrons, which r²SCAN spreads into a band. The superoxides of K, Rb and Cs are really insulators (Kováčik et al., 2012, arXiv:1206.1423), and this crystal may well be one too."]}, "run_times": {"relaxation_and_ground_state": ["The learned potential PET-MAD, first guess at the structure, which DFT may not use (12 atoms): 12 s on 4 vCPUs (Intel Xeon).", "r²SCAN single point, 6 runs: from 6 s (12 atoms, 75 k-points, spin-polarised) to 16 s (24 atoms, 72 k-points, spin-polarised, light settings) on 4 vCPUs (AMD EPYC), summing to 66 s.", "r²SCAN single point, 5 runs (spin-polarised): from 4 s (12 atoms, 144 k-points, light settings) to 23 s (24 atoms, 256 k-points) on 16 vCPUs, summing to 56 s.", "r²SCAN relaxation, 2 runs (spin-polarised): 14 s (24 atoms, 256 k-points, 6 steps) and 19 s (12 atoms, 6×6×6 k-mesh, 7 steps) on 16 vCPUs.", "r²SCAN single point with band energies, 2 runs (12 atoms, 8×8×8 k-mesh, spin-polarised): 7 s (bands at 3 k-points) and 17 s (bands at 114 k-points) on 16 vCPUs (Intel Xeon).", "Together these used 35 vCPU-minutes."]}}